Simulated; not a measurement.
{"formula": "Ba2Cr7O14", "space_group": "R-3m", "property": "electric field gradients and quadrupole couplings", "method": {"name": "r²SCAN+U (U = 1 eV on Cr)", "program": "dft", "known_error": "In our tests on 74 crystals, none a known magnet or with a U, 83 quadrupole couplings lay typically 10% from the measured ones, but small ones can be far off, and in four salts with nearly degenerate d orbitals Fe's Mössbauer splittings were mostly 1.6 to 3 times too large."}, "notes": ["The gradients are for atoms at rest. Vzz is the tensor's principal value of largest size. A coupling is the size of eQVzz/h, for the isotope's tabulated quadrupole moment Q (Stone, IAEA, INDC(NDS)-0833, 2021). A site's number counts its element's sites in the structure's order.", "The gradients are those of the magnetic state, whose order, uneven filling of the orbitals or slight distortion can give a site a gradient or an asymmetry that the structure's symmetry forbids. Where it makes a site's atoms differ, the largest is given. An NQR line leaves out the hyperfine field of that order, which would split it.", "The remaining notes are on the crystal's structure and ground state.", "r²SCAN+U can choose the wrong magnetic order, or give one to a crystal that really has none."], "caution": "Some of these results are doubtful; see the notes after them.", "values": {"sites": {"Ba": {"Vzz_1e21_V_per_m2": 0.02}, "Cr1": {"Vzz_1e21_V_per_m2": 0.16, "asymmetry": 0.0, "isotope": "53Cr", "quadrupole_coupling_size_MHz": 0.598, "highest_NQR_line_MHz": 0.299}, "Cr2": {"Vzz_1e21_V_per_m2": 1.14, "asymmetry": 0.0, "isotope": "53Cr", "quadrupole_coupling_size_MHz": 4.12, "highest_NQR_line_MHz": 2.06}, "Cr3": {"Vzz_1e21_V_per_m2": 2.62, "asymmetry": 0.25, "isotope": "53Cr", "quadrupole_coupling_size_MHz": 9.49, "highest_NQR_line_MHz": 4.79}, "O1": {"Vzz_1e21_V_per_m2": 4.17, "asymmetry": 0.0, "Vzz_axis": "along c (towards a neighbouring Cr)", "isotope": "17O", "quadrupole_coupling_size_MHz": 2.58, "highest_NQR_line_MHz": 0.775}, "O2": {"Vzz_1e21_V_per_m2": -4.58, "asymmetry": 0.7, "Vzz_axis": "at 79° to its shortest bond (to Cr)", "isotope": "17O", "quadrupole_coupling_size_MHz": 2.84, "highest_NQR_line_MHz": 0.789}, "O3": {"Vzz_1e21_V_per_m2": 4.38, "asymmetry": 0.28, "Vzz_axis": "at right angles to c (towards a neighbouring Cr)", "isotope": "17O", "quadrupole_coupling_size_MHz": 2.71, "highest_NQR_line_MHz": 0.801}}}, "structure": {"cell": {"a": 5.783, "c": 27.567}, "sites": [["Ba", "6c", 0, 0, 0.29], ["Cr", "6c", 0, 0, 0.062], ["Cr", "6c", 0, 0, 0.4273], ["Cr", "9d", 0.5, 0, 0.5], ["O", "6c", 0, 0, 0.1291], ["O", "18h", 0.1599, 0.8401, 0.2052], ["O", "18h", 0.1627, 0.8373, 0.6184]], "relaxed_in": "r²SCAN+U (U = 1 eV on Cr)", "starting_structure": "a calculated one from the Materials Project"}, "ground_state": {"method": "r²SCAN+U", "program": "dft", "energy_above_hull_meV_per_atom": 33, "magnetic_order": "ferromagnetic", "kind_of_order_is_decided_in_this_method": false}, "notes_on_the_results": {"notes": ["By Löwdin's projections, O1's p orbital along the axis of Vzz holds 1.59 electrons, and the two across it 1.70 each on average; O2's p orbital along the axis of Vzz holds 1.72 electrons, and the two across it 1.64 each on average; O3's p orbital along the axis of Vzz holds 1.55 electrons, and the two across it 1.68 each on average. These counts move charge from anions to cations, so they compare only between sites with like neighbours, and to about 0.03 electron. In our tests an imbalance of under 0.2 electron followed the gradient poorly.", "At Ba, Cr1, Cr2 and Cr3, a coarser mesh of k-points may change the gradient by up to a quarter, or by 0.04 × 10²¹ V/m² where it is small.", "At Ba the asymmetry comes out as 0.00, and 137Ba's coupling and highest NQR line as 0.102 and 0.051 MHz. Only Vzz is given as a value, and it shows only that the gradient is near zero, since in a metal so small a one may be mostly the k-mesh's noise.", "The remaining notes are on the crystal's structure and ground state.", "The magnetic order is undecided, since the lowest states are too close to rank with confidence.", "The electrons with a U may settle in several states, and this is the lowest that a search found in this cell.", "The ground state's Fermi level lies about 0.3 eV below a gap of about 1.1 eV, with 1 hole between them for every 23 atoms.", "The crystal comes out as a metal with its U, which suits insulators: a U favours moments, and an order of charges or orbitals that would open a gap can be missed."]}, "run_times": {"this_property": ["r²SCAN+U single point with electric field gradients, 2 runs (23 atoms, spin-polarised): 40 s (392 k-points) and 81 s (864 k-points) on 16 vCPUs (Intel Xeon).", "r²SCAN+U single point (23 atoms, 392 k-points, spin-polarised): 32 s on 16 vCPUs (AMD EPYC).", "Together these used 41 vCPU-minutes."]}}